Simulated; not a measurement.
{"formula": "Ni2PdPt6", "space_group": "C2/m", "property": "altermagnetism and spin splitting", "method": {"name": "r²SCAN", "program": "dft", "known_error": "Its classing of a given order agreed with a second analysis for all 137 antiferromagnets in our tests, so it is as sure as the calculated order and structure."}, "notes": ["The values leave out spin–orbit coupling.", "The remaining notes are on the crystal's structure and ground state.", "r²SCAN can give a metal moments that are too large, or that the real one lacks, and can choose the wrong order."], "values": {"is_altermagnet": false, "largest_spin_moment_within_a_sphere_μB": 1.24}, "structure": {"cell": {"a": 14.162, "b": 2.747, "c": 8.197, "beta": 125.06}, "sites": [["Ni", "4i", 0.3352, 0, 0.6669], ["Pd", "2a", 0, 0, 0], ["Pt", "4i", 0.0053, 0, 0.3348], ["Pt", "4i", 0.3234, 0, 0.3407], ["Pt", "4i", 0.3347, 0, 0.9983]], "relaxed_in": "r²SCAN", "starting_structure": "a calculated one from the Alexandria database"}, "ground_state": {"method": "r²SCAN", "program": "dft", "energy_above_hull_meV_per_atom": 5, "magnetic_order": "antiferromagnetic"}, "notes_on_the_results": {"notes": ["In the calculated order, spins are parallel out to 5.49 Å, and opposed in all of the Ni–Ni pairs at 6.63 Å and in all at 7.18 Å. The real crystal's pattern can be another.", "It isn't an altermagnet, since a translation takes one spin's atoms to the other's, which makes the two spins' bands the same at every k-point. None of the orders that were searched is one."]}}